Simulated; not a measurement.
{"formula": "Sr2CoSi2O7", "space_group": "P-42_1m", "property": "piezoelectric response", "method": {"name": "r²SCAN+U (U = 2.3 eV on Co), from the Berry phases and stresses of strained cells, the Born charges and the vibrations at Γ, at 0 K, with those charges from Berry phases, and with the electronic permittivity in HSE06, in its magnetic order", "program": "dft", "known_error": "In our tests of r²SCAN on three crystals like wurtzite, d₃₃ was 2 to 20% from the measured one, and a soft crystal's coefficients, or those whose electrons' and atoms' parts largely cancel, can be much further off; none of those tests was on a magnet."}, "notes": ["Perturbation theory here doesn't take r²SCAN with spin, so the electronic permittivity, on which k² and g rest in part, is HSE06's. In our tests HSE06's electronic permittivity was 5% below the measured one in MnO, and 7 to 25% below PBEsol+U's in four oxides.", "The coefficients are the independent ones of one domain, in Voigt's notation, with x along a and y in the plane of a and b. e is for a held strain, and d for a free crystal. Both change sign in the inverted crystal.", "The remaining notes are on the crystal's structure and ground state.", "In our tests on oxides, the gap in r²SCAN with a U missed measured ones by 0.5 eV on average, and was about as often too wide as too narrow.", "r²SCAN+U can choose the wrong magnetic order, or give one to a crystal that really has none."], "caution": "Some of these results are doubtful; see the notes after them.", "structure": {"cell": {"a": 8.036, "c": 5.165}, "sites": [["Sr", "4e", 0.1658, 0.6658, 0.4934], ["Co", "2a", 0, 0, 0], ["Si", "4e", 0.3618, 0.8618, 0.0548], ["O", "2c", 0, 0.5, 0.8381], ["O", "4e", 0.3602, 0.8602, 0.7449], ["O", "8f", 0.0795, 0.1917, 0.7991]], "relaxed_in": "r²SCAN+U (U = 2.3 eV on Co)", "starting_structure": "a calculated one from the Materials Project"}, "values": {"largest_longitudinal_e_C_per_m2": 0.0, "largest_longitudinal_d_pC_per_N": 0.1, "largest_shear_d_pC_per_N": 1.9, "size_of_hydrostatic_d_pC_per_N": 0.0, "largest_longitudinal_g_mV_m_per_N": 0.8, "largest_thickness_coupling_k2_percent": 0.0, "largest_shear_thickness_coupling_k2_percent": 0.1, "largest_clamped_film_e31f_C_per_m2": 0.1, "largest_harvesting_figure_GPa": 0.16, "e_C_per_m2": {"e14": 0.04, "e36": -0.1}, "d_pC_per_N": {"d14": 1.1, "d36": -1.9}, "elastic_constants_GPa": {"C11": 155, "C12": 83.3, "C13": 61.6, "C33": 149, "C44": 40.6, "C66": 51.6}}, "ground_state": {"method": "r²SCAN+U", "program": "dft", "energy_above_hull_meV_per_atom": 0, "magnetic_order": "antiferromagnetic"}, "notes_on_the_results": {"notes": ["The longitudinal e is largest in size along (x, y, z) = (0.58, 0.58, 0.58), at 0.00 C/m². Of that, +0.11 comes from the electrons with the atoms held, and −0.11 from the atoms' shifts, to which the vibration at 895 cm⁻¹ (56% O and 44% Si, by kinetic energy) gives −0.17.", "A plate's most nearly longitudinal thickness vibration has a coupling k² of under 0.1%, however the plate is cut. A shear thickness vibration's k² is up to 0.1%, with the normal along the lattice's [110]. Its motion is along (x, y, z) = (0.00, 0.00, 1.00), with an e of 0.04 C/m² in size and a stiffness at zero field of 40.6 GPa. The static permittivity along that normal is 9.0.", "In a film that its substrate holds in the plane, the transverse coefficient e₃₁,f, which is the charge on its faces for a stretch in the plane, is up to 0.10 C/m² in size, with the film's normal along c. With that normal, e₃₁,f is −0.10 C/m² for a stretch along (x, y, z) = (0.71, 0.71, 0.00), against +0.10 for one across that. Of the −0.10, +0.08 comes from the electrons with the atoms held, and −0.18 from the atoms' shifts, to which the vibration at 233 cm⁻¹ (37% Sr, 33% O, 17% Si and 13% Co, by kinetic energy) gives −0.25. The harvesting figure e₃₁,f²/ε is up to 0.16 GPa, with the normal along c, where the film's relative permittivity is 6.7.", "In size, the largest longitudinal d is 0.1 pC/N, along (x, y, z) = (0.58, 0.58, 0.58). The largest voltage coefficient g of a plate with electrodes on its faces, which is d over the free crystal's permittivity, both along its normal, is 0.8 mV m/N, along (x, y, z) = (0.56, 0.56, 0.61). The largest shear coefficient of any cut is 1.9 pC/N in size, with the field along c, and the shear in the plane normal to the field. The crystal isn't polar, so an equal pressure on all sides gives no polarisation.", "The electrons' and the atoms' parts largely cancel, so e and the figures that follow from it are rough.", "For comparison, the crystal was relaxed again and calculated wholly in PBEsol, with a U of 3.32 eV on Co. Its volume there is 1.1% smaller. Its gap on the k-mesh is then 3.22 eV. That gives a largest longitudinal e of 0.02 C/m² and d of 0.4 pC/N. That relaxation, and any run in PBEsol with phonons or Berry phases, count in this record's times, but not in its values."]}, "run_times": {"this_property": ["r²SCAN+U finite-difference Γ-point phonons with their ground state (24 atoms, 24 k-points, spin-polarised): 17 min on 4 vCPUs (Intel Xeon 6975P-C).", "r²SCAN+U single point with Berry-phase polarisation, 29 runs (24 atoms, 45 k-points, spin-polarised): 30 s to 3.6 min each on 4 vCPUs, summing to 34 min.", "HSE06 single point (24 atoms, 8 k-points, spin-polarised): 1.9 min on 16 vCPUs (AMD EPYC).", "HSE06 DFPT permittivity and Born charges with their ground state (24 atoms, 8 k-points, further k-points of its own for the field's response, spin-polarised): 6.2 min on 16 vCPUs (Intel Xeon Platinum 8488C).", "PBEsol+U single point, 4 runs (24 atoms, spin-polarised): from 12 s (16 k-points, light settings) to 20 s (24 k-points) on 4 vCPUs (AMD EPYC), summing to 63 s.", "PBEsol+U single point (24 atoms, 175 k-points, spin-polarised): 18 s on 16 vCPUs (AMD EPYC).", "PBEsol+U search for the lowest filling of the orbitals, 2 runs (24 atoms, 8 k-points, spin-polarised, light settings): 11 to 37 s each on 4 vCPUs (AMD EPYC).", "PBEsol+U relaxation (24 atoms, 24 k-points, spin-polarised, 6 steps): 17 s on 16 vCPUs (AMD EPYC).", "PBEsol+U single point with band energies, 2 runs (24 atoms, 175 k-points, spin-polarised): 22 s (bands at 6 k-points) and 36 s (bands at 43 k-points) on 16 vCPUs (AMD EPYC).", "PBEsol+U DFPT Γ-point phonons, permittivity and Born charges with their ground state (24 atoms, 24 k-points, further k-points of its own for the field's response, spin-polarised): 9 s on one H100 GPU.", "PBEsol+U single point with Berry-phase polarisation, 4 runs (24 atoms, 45 k-points, spin-polarised): 17 to 52 s each on 4 vCPUs, summing to 1.9 min.", "PBEsol+U single point with Berry-phase polarisation (24 atoms, 45 k-points, spin-polarised): 8 s on 16 vCPUs (AMD EPYC 9R45).", "Together these used 6.3 vCPU-hours and 9 s of an H100."]}}